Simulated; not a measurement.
{"formula": "C8H3B2Br4MnO3", "space_group": "P-1", "property": "effective masses", "method": {"name": "r²SCAN+rVV10 without spin–orbit coupling or phonons, as the bare bands' conductivity masses, averaged over each edge's carriers at 300 K", "program": "The DFT code and BoltzTraP2 26.3.1"}, "notes": ["A carrier's mass is the harmonic mean over directions.", "The distance to the next band is the least at one k-point, among the states within 0.1 eV of the edge.", "A density-of-states mass gives the effective density of states at 300 K, and can lie under the conductivity mass where a band isn't parabolic.", "Values are capped at 50 mₑ. A heavier mass is only rough, and the interpolation's noise can make it far too light.", "Coordinates of k are in the reciprocal axes of the conventional cell.", "The remaining notes are on the crystal's structure and ground state.", "In a crystal of molecules, the gap in r²SCAN+rVV10 was typically 35 to 45% narrower than by G₀W₀ in our tests."], "structure": {"cell": {"a": 6.645, "b": 10.456, "c": 11.169, "alpha": 100.11, "beta": 105.71, "gamma": 105.48}, "sites": [["Mn", "2i", 0.2121, 0.1453, 0.3102], ["H", "2i", 0.0965, 0.3863, 0.3744], ["H", "2i", 0.3295, 0.7496, 0.526], ["H", "2i", 0.4194, 0.7362, 0.7709], ["B", "2i", 0.1746, 0.3368, 0.122], ["B", "2i", 0.36, 0.3235, 0.6042], ["C", "2i", 0.0827, 0.9085, 0.7348], ["C", "2i", 0.2039, 0.0298, 0.169], ["C", "2i", 0.2274, 0.0248, 0.4043], ["C", "2i", 0.2364, 0.3544, 0.3689], ["C", "2i", 0.3027, 0.3348, 0.2573], ["C", "2i", 0.3817, 0.3245, 0.4717], ["C", "2i", 0.4594, 0.7165, 0.5785], ["C", "2i", 0.4931, 0.2903, 0.2931], ["O", "2i", 0.2056, 0.961, 0.0774], ["O", "2i", 0.2367, 0.9507, 0.4689], ["O", "2i", 0.2723, 0.9404, 0.764], ["Br", "2i", 0.1025, 0.6308, 0.9114], ["Br", "2i", 0.1305, 0.3753, 0.6506], ["Br", "2i", 0.2895, 0.3071, 0.984], ["Br", "2i", 0.435, 0.7253, 0.2709]], "relaxed_in": "r²SCAN+rVV10", "starting_structure": "a measured one from the Crystallography Open Database"}, "values": {"electron_mass_mₑ": 10, "electron_masses_by_direction_mₑ": {"at 13° from [10−1]": 6.9, "at 20° from [1−11]": 10, "at 15° from the normal to the ac plane": 22}, "electron_density_of_states_mass_mₑ": 5.9, "effective_density_of_conduction_states_at_300_K_per_cm3": 3.6e+20, "conduction_bottom_at": "zone-boundary point k = (0.5, 0, 0)", "distance_to_the_next_conduction_band_eV": 0.07, "hole_mass_mₑ": 45, "hole_masses_by_direction_mₑ": {"at 6° from a": 27, "at 11° from the normal to the ac plane": 44, "at 7° from the normal to the ab plane": "over 50"}, "hole_density_of_states_mass_mₑ": 15, "effective_density_of_valence_states_at_300_K_per_cm3": 1.5e+21, "valence_top_at": "zone-boundary point k = (0, 0.5, 0)", "distance_to_the_next_valence_band_eV": 0.0}, "ground_state": {"method": "r²SCAN+rVV10", "program": "dft", "energy_above_hull_meV_per_atom": 456, "magnetic_order": "none"}, "notes_on_the_results": {"notes": ["Holes, whose edge lies at the zone-boundary point k = (0, 0.5, 0): 27.2 mₑ at 6° from a, 44.4 at 11° from the normal to the ac plane and 140 at 7° from the normal to the ab plane, with a harmonic mean of 45.1. Their density-of-states mass, with all bands and valleys, is 15.3 mₑ. At the edge's own wavevector, the next band lies 0.04 eV lower. Among the states within 0.1 eV of the edge, that vertical distance falls to zero.", "The remaining notes are on the crystal's structure and ground state.", "Its volume ends 5% smaller than in the measured structure from which it began. The calculation leaves out thermal and zero-point expansion."], "on_the_method": {"known_error": "We have no test on crystals of molecules or on bands as narrow as its electrons' and holes', whose masses depend strongly on the functional, and whose real carriers often hop as small polarons."}}, "run_times": {"this_property": ["r²SCAN+rVV10 single point with band energies, 4 runs (42 atoms, 18 k-points): from 27 s (bands at 50 k-points) to 88 s (bands at 320 k-points) on 16 vCPUs, summing to 3.2 min.", "BoltzTraP2, band interpolation and Boltzmann transport (42 atoms, 9 bands, 88 irreducible k-points): 3 s on 4 vCPUs (AMD EPYC).", "Together these used 51 vCPU-minutes."]}}